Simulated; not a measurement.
{"reaction": "In(hfac)3 → In(hfac)2 + hfac", "what": "Loss of hfac from tris(hexafluoroacetylacetonato)indium as a radical, in the gas", "ligands": {"hfac": "hexafluoroacetylacetonato"}, "about": "Each species is calculated as one uncharged molecule in vacuum, in its lowest form found, whatever its form in a real solid, liquid or vapour. Molecules are chosen to fill series, and some have never been made.", "series": ["Loss of hfac from M(hfac)3 as a radical, in the gas", "Loss of X from InX3 as a radical, in the gas", "Loss of hfac from In(hfac)Z2 as a radical, in the gas"], "method": {"program": "The DFT code, in Gaussian basis sets, with all electrons and scalar relativity (X2C).", "structures": "Shapes, conformers and spins were searched with the learned potential OrbMol-v2. The lowest few of each spin were then relaxed in PBE0-D3(BJ), which also gave the harmonic vibrations. That used x2c-TZVPPall on C and H, and the energies' basis on other atoms.", "energies": "Single points on those structures, each with a search for lower electronic states, in x2c-TZVPPall (quadruple zeta from K on) with added diffuse functions, and with no counterpoise correction. Open shells are unrestricted, and so is a singlet where that lowers it. Each species has the spin that is lowest in ωB97M-V, which is the main method. ωB97M(2) is a double hybrid.", "thermal_terms": "An ideal gas at 1 bar, of rigid rotors with PBE0-D3(BJ)'s unscaled harmonic vibrations. The entropy of modes under about 100 cm⁻¹ is damped by Grimme's formula. Only one conformer counts, so entropies and free energies of floppy molecules are rough. All the methods share these terms, and the spin–orbit shift.", "charges_and_bond_orders": "Intrinsic charges and spin populations come from the DFT code's own form of intrinsic atomic orbitals, and bond orders are Wiberg–Mayer indices in similar orbitals.", "spin_orbit_coupling": "Its shift is that of self-consistent two-component PBE0, in a triple-zeta basis with spin–orbit core potentials on heavy atoms. A light degenerate radical has its first-order lowering instead, and a free F, Cl or Br atom has its hydride's shift plus that lowering (an atom's from the DFT code's built-in PBE atom)."}, "check_against_measurements": "This reaction counts as unchecked, as the check had too few cases like it. On 36 measured main-group bond enthalpies (nearly all to H, halogens or alkyls, and none of them to Ga or In), ωB97M-V is off by a mean of 10 kJ/mol (3.1%), and passes the marks that were set beforehand.", "check_of_the_search": "Of 139 random reactions that were searched again, with 2.5 times the effort and other random starts, 0 of 263 species and 2 of 32 saddles came out over 4 kJ/mol lower. The largest fall in a barrier was 41 kJ/mol (13%). The reaction enthalpies moved by a mean of 0.1 kJ/mol (0.04%). That leaves out 1 whose repeat hadn't ended.", "products_less_reactants": {"enthalpy_at_298_K_kJ_per_mol": {"ωB97M-V": 388.9, "PBE0-D3(BJ)": 375.1, "r²SCAN-D4": 380.1, "ωB97M(2)": 393.7}, "agreement": "The 4 values agree on its sign. They span 19 kJ/mol, or 5% of ωB97M-V's.", "its_parts_kJ_per_mol": {"ωB97M-V electronic energy": 400.6, "spin–orbit shift": -0.1, "PBE0-D3(BJ) zero-point energy": -12.1, "heating to 298 K": 0.6}, "PBE0-D3(BJ)_entropy_at_298_K_J_per_mol_K": 234, "ωB97M-V_Gibbs_energy_at_1_bar_kJ_per_mol": {"298 K": 319, "500 K": 269, "700 K": 220}, "D3(BJ)_dispersion's_part_of_PBE0's_value_kJ_per_mol": 18.0}, "the_broken_bond_in_PBE0-D3(BJ)": {"ligand": "hfac", "binds": "by 2 of its 2 possible donor atoms", "distances_Å": {"In–O": [2.141, 2.141]}, "sum_of_those_bonds'_orders": 0.79, "ligand's_intrinsic_charge_e": -0.46, "ligand's_Bader_charge_e": -0.71, "electronic_energy_to_part_the_unrelaxed_fragments_kJ_per_mol": 433, "their_relaxation_afterwards_kJ_per_mol": {"the rest": -14, "the ligand": -33}}, "ceilings_on_the_rate": {"method": "A rough ceiling, as no path was searched: the equilibrium constant, times the rate at which the two products would rejoin if every collision of hard spheres 5 Å across did so, and at most kT/h. A barrier to rejoining, a change of spin or the need to line up makes the real rate lower, perhaps by powers of ten. It's the forward rate alone, in the high-pressure limit, so a small molecule at a reactor's pressure can be far slower, and a surface far faster. The rates aren't checked against measurements, and an error of 10 kJ/mol changes one 8-fold at 300 °C. The methods share their entropies, whose error can be tenfold too, and isn't in the spread.", "200 °C": {"log10_of_the_rate_per_s": {"ωB97M-V": -21.0, "PBE0-D3(BJ)": -19.5, "r²SCAN-D4": -20.0, "ωB97M(2)": -21.5}, "spread_across_methods_in_powers_of_ten": 2.0, "in_ωB97M-V": {"set_by": "the products' parting", "ΔH_kJ_per_mol": 388, "log10_of_the_prefactor_of_exp(−ΔH/RT)_per_s": 21.8}}, "300 °C": {"log10_of_the_rate_per_s": {"ωB97M-V": -13.4, "PBE0-D3(BJ)": -12.2, "r²SCAN-D4": -12.6, "ωB97M(2)": -13.9}, "spread_across_methods_in_powers_of_ten": 1.7, "in_ωB97M-V": {"set_by": "the products' parting", "ΔH_kJ_per_mol": 386, "log10_of_the_prefactor_of_exp(−ΔH/RT)_per_s": 21.8}}, "400 °C": {"log10_of_the_rate_per_s": {"ωB97M-V": -8.2, "PBE0-D3(BJ)": -7.1, "r²SCAN-D4": -7.5, "ωB97M(2)": -8.5}, "spread_across_methods_in_powers_of_ten": 1.4, "in_ωB97M-V": {"set_by": "the products' parting", "ΔH_kJ_per_mol": 385, "log10_of_the_prefactor_of_exp(−ΔH/RT)_per_s": 21.7}}}, "species": [{"species": "In(hfac)3", "name": "tris(hexafluoroacetylacetonato)indium", "formula": "C15H3F18InO6", "spin": "singlet", "starts_relaxed": {"by the learned potential": 32, "by DFT, until clearly higher": 2}, "in_PBE0-D3(BJ)": {"bonds_to_the_centre": [{"ligand": "hfac", "count": 3, "binds": "by 2 of its 2 possible donor atoms", "distances_Å": {"In–O": [2.135, 2.138]}, "sum_of_those_bonds'_orders": 0.79, "ligand's_intrinsic_charge_e": -0.46}], "angles_degrees": {"O–In–O": [85, 90, 92, 94, 174, 176]}, "centre's_charge_e": {"intrinsic": 1.39, "Bader": 2.11}, "dipole_moment_D": 0.04, "highest_filled_level_eV": -8.46, "orbital_gap_eV": 5.08, "zero_point_energy_kJ_per_mol": 530.3, "entropy_at_298_K_J_per_mol_K": 977, "strongest_harmonic_infrared_bands_[cm⁻¹,km/mol]": [[1206, 1216], [1245, 1538], [1282, 1331], [1605, 791], [1699, 1575]], "atoms_Å": "In 0.000 0.000 0.000; F 0.737 3.175 4.366; C 0.310 3.139 3.105; F 0.991 4.049 2.412; F -0.976 3.476 3.092; C 0.494 1.752 2.460; O 0.082 1.710 1.276; C 1.075 0.740 3.215; C 1.309 -0.537 2.716; C 1.967 -1.580 3.638; F 2.229 -1.096 4.851; F 1.157 -2.628 3.777; F 3.110 -1.999 3.103; O 1.055 -0.991 1.574; H 1.364 0.956 4.229; F 3.511 1.722 -3.795; C 3.393 1.126 -2.609; F 3.909 -0.095 -2.706; F 4.111 1.818 -1.726; C 1.931 1.040 -2.135; O 1.814 0.469 -1.024; C 0.937 1.581 -2.943; C -0.409 1.576 -2.593; C -1.424 2.213 -3.560; F -0.848 2.696 -4.659; F -2.322 1.301 -3.929; F -2.063 3.209 -2.953; O -0.949 1.113 -1.560; H 1.223 2.032 -3.878; F -3.565 -1.673 2.711; C -3.860 -1.664 1.412; F -4.571 -2.757 1.142; F -4.619 -0.602 1.160; C -2.560 -1.586 0.589; O -1.891 -0.554 0.837; C -2.271 -2.618 -0.297; C -1.117 -2.649 -1.072; C -0.908 -3.832 -2.036; F 0.220 -4.467 -1.734; F -1.906 -4.712 -1.988; F -0.815 -3.379 -3.285; O -0.175 -1.822 -1.111; H -2.973 -3.430 -0.388"}}, {"species": "In(hfac)2", "name": "bis(hexafluoroacetylacetonato)indium", "formula": "C10H2F12InO4", "spin": "doublet", "⟨S²⟩_in_ωB97M-V": 0.752, "starts_relaxed": {"by the learned potential": 32, "by DFT, until clearly higher": 3}, "in_PBE0-D3(BJ)": {"bonds_to_the_centre": [{"ligand": "hfac", "count": 2, "binds": "by 2 of its 2 possible donor atoms", "distances_Å": {"In–O": [2.159, 2.229]}, "sum_of_those_bonds'_orders": 0.8, "ligand's_intrinsic_charge_e": -0.49}], "angles_degrees": {"O–In–O": [83, 84, 95, 161]}, "centre's_charge_e": {"intrinsic": 0.98, "Bader": 1.45}, "centre's_intrinsic_spin_population": 0.82, "dipole_moment_D": 1.07, "highest_filled_level_eV": -7.0, "orbital_gap_eV": 3.0, "zero_point_energy_kJ_per_mol": 351.1, "entropy_at_298_K_J_per_mol_K": 751, "strongest_harmonic_infrared_bands_[cm⁻¹,km/mol]": [[1203, 906], [1242, 975], [1281, 881], [1524, 428], [1696, 732]], "atoms_Å": "In 0.000 0.000 0.000; F 2.283 4.650 1.947; C 1.278 4.157 1.224; F 1.392 4.624 -0.016; F 0.137 4.613 1.741; C 1.259 2.615 1.207; O 0.346 2.145 0.496; C 2.212 1.935 1.967; C 2.260 0.552 2.055; C 3.333 -0.089 2.954; F 2.750 -0.813 3.908; F 4.105 -0.896 2.229; F 4.117 0.813 3.542; O 1.532 -0.303 1.491; H 2.931 2.511 2.524; F 2.325 -4.545 -2.136; C 1.362 -4.096 -1.332; F 0.204 -4.604 -1.752; F 1.600 -4.555 -0.107; C 1.274 -2.557 -1.310; O 0.402 -2.128 -0.525; C 2.128 -1.836 -2.146; C 2.107 -0.452 -2.234; C 3.071 0.234 -3.219; F 3.864 1.076 -2.559; F 3.842 -0.633 -3.873; F 2.379 0.930 -4.118; O 1.392 0.370 -1.609; H 2.823 -2.380 -2.763"}}, {"species": "hfac", "name": "the neutral radical of the hexafluoroacetylacetonato ligand", "formula": "C5HF6O2", "smiles": "[O]C(=CC(=O)C(F)(F)F)C(F)(F)F", "spin": "doublet", "⟨S²⟩_in_ωB97M-V": 0.775}], "run_times": ["search over shapes, conformers and spins, with the learned potential OrbMol-v2, 3 runs (14 to 43 atoms): 67 to 454 s each on 4 vCPUs (AMD EPYC).", "PBE0-D3(BJ) relaxations and vibrations, in the DFT code (43 atoms): 976 s on 32 vCPUs (AMD EPYC).", "single points in four functionals, with PBE0's charges and bond orders, in the DFT code (43 atoms): 483 s on 32 vCPUs (AMD EPYC).", "PBE0-D3(BJ) relaxations and vibrations, in the DFT code (29 atoms): 2,064 s on 16 vCPUs (AMD EPYC).", "single points in four functionals, with PBE0's charges and bond orders, in the DFT code (29 atoms): 418 s on 16 vCPUs (AMD EPYC).", "PBE0-D3(BJ) relaxations and vibrations, in the DFT code (14 atoms): 222 s on 8 vCPUs (AMD EPYC).", "single points in four functionals, with PBE0's charges and bond orders, in the DFT code (14 atoms): 73 s on 8 vCPUs (AMD EPYC).", "PBE0 single points without and with spin–orbit coupling, in the DFT code (43 atoms): 45 s on 32 vCPUs (AMD EPYC).", "PBE0 single points without and with spin–orbit coupling, in the DFT code (29 atoms): 507 s on 16 vCPUs (AMD EPYC).", "PBE0 single points without and with spin–orbit coupling, in the DFT code (14 atoms): 154 s on 8 vCPUs (AMD EPYC).", "PBE0-D3(BJ) single points of the two unrelaxed fragments, in the DFT code (29 atoms): 41 s on 16 vCPUs (AMD EPYC)."]}